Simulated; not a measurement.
{"material": "amorphous SiO₂/largely crystalline HfO₂ with an oxide layer of 50% Li and 50% Nb", "family": "dipole layers between amorphous silica and largely crystalline hafnia", "design": {"dopant": "Li", "codopant": "Nb", "share": 50}, "added_cations_1e14_per_cm2": {"Li": 3.63, "Nb": 3.63}, "method": "Learned potentials made this structure. NEP89 quenched the two films, and PET-MAD relaxed them, and then, with every mass set to 25 u, melted the middle of the stack at 5000 K, held it at 3200 K for 4.5 ps, cooled it to 1400 K in 9 ps and then to 100 K, and relaxed it. r²SCAN at 500 eV (PAW, Γ point, dipole correction) then relaxed it for up to 12 steps, towards 0.12 eV/Å. Atoms tagged 0 stayed where the potentials put them, and those tagged 2 moved as one body. The undoped stacks' and crystalline oxides' values were calculated beforehand in the DFT code, with the same PAW files. A threshold shift is the vacuum step of a blank, which is the same stack with a layer of HfO₂, less this stack's.", "check_against_measurements": "This method missed its check: for six elements, differences between mean shifts were 0.32 V off, where 0.25 was allowed and predicting no change gives 0.44. That supports a large change's direction, and not its size. The other quantities are unchecked. No measured shift was compared for Li. No measured shift was compared for Nb.", "limits": "There is no silicon channel, gate metal or fixed charge, and the layer was put at the interface by hand. The potentials have no explicit long-range electrostatics. PET-MAD's energies favour large dipoles more than r²SCAN's do, so it probably exaggerates differences between layers. The slab's free faces can set its gap. The melt's height is fixed by an assumed volume for each oxide, which the added thickness mostly repeats.", "note": "This is one small glass. Its step scatters from glass to glass by 0.6 to 1.2 V, depending on the layer, so only the mean of many is a prediction. A state's shares are as the DFT code divides it among the atoms, and another division would give other shares.", "zero_of_the_shifts": "The blank only adds HfO₂ to HfO₂, which should shift nothing, yet its vacuum step lies 0.26 ± 0.05 V from that of the stack with no layer, for an unknown cause. So the zero of these shifts is unsure by about that much, and those from the blank were mostly more negative than the measured ones.", "threshold_shift_of_all_cells_V": {"mean": -0.575, "standard_error": 0.079, "cells": 125, "mean_from_the_stack_with_no_layer": -0.315}, "r2SCAN": {"vacuum_step_hafnia_less_silica_eV": -1.521, "slab_gap_eV": 3.601, "highest_filled_state_shares": {"O": 0.93, "Si": 0.0, "Hf": 0.05, "Li": 0.02, "Nb": 0.0}, "lowest_empty_state_shares": {"O": 0.31, "Si": 0.01, "Hf": 0.04, "Li": 0.0, "Nb": 0.64}, "threshold_shift_V": 0.773, "largest_force_left_eV_per_angstrom": 0.04, "dopants": {"Li": {"effective_coordination_number": 2.91, "oxygen_bond_angstrom": 1.983, "share_of_its_oxygens_on_Si": 0.1, "share_of_its_oxygens_on_Hf": 0.9}, "Nb": {"effective_coordination_number": 4.65, "oxygen_bond_angstrom": 1.912, "share_of_its_oxygens_on_Si": 0.35, "share_of_its_oxygens_on_Hf": 0.53}}, "Si_O_Si_bridges": 44, "oxygens_on_one_Si": 8, "O_O_bonds": 0}, "structure_from_the_learned_potentials": {"cell_angstrom": [10.5, 10.5, 29.0], "elements": "O Si Si O Si Si O O O O O O O O Si Si O Si O O Si O Si O O O O O O O O O Si Si Si Si O Si O O O O O O O O O Si Si Si O O Si O Si Si Si O O Si O Si O O O O O O O O Si O O O O Hf O Hf Hf O O Hf O O Hf O O O O O O O O O Hf O O O O Hf Hf O Hf Hf Hf O O Hf O Hf O O Hf Hf Hf O Hf O Hf Hf O Hf O O O O O O O O O O O O Hf O O Hf O O Hf Hf O O O O O Li O O O Nb Li O O O O Li Nb Li O O Nb Nb", "tags": "00111101010010011110101010000111100000111001111110000100010111100000100121211221211121122222111212121221122221222221121211111112212111122221121211111111111111111111", "positions_angstrom": [[3.792, 8.636, 7.856], [7.759, 6.128, 6.123], [9.688, 1.074, 9.569], [5.512, 9.423, 12.468], [0.004, 8.744, 9.137], [2.186, 9.591, 11.192], [2.529, 9.743, 5.927], [4.06, 5.236, 10.078], [0.84, 8.974, 7.731], [9.708, 7.334, 9.213], [9.82, 1.981, 8.259], [0.315, 0.647, 6.239], [0.947, 8.85, 10.468], [5.934, 2.507, 5.833], [5.158, 8.145, 8.598], [5.839, 0.486, 12.084], [7.852, 3.471, 12.036], [3.222, 1.031, 9.23], [1.884, 0.384, 12.145], [5.305, 6.587, 8.215], [0.639, 7.124, 15.214], [7.894, 6.068, 7.734], [4.9, 5.354, 11.478], [7.062, 10.428, 5.787], [4.469, 4.164, 12.453], [6.581, 5.103, 5.675], [7.075, 1.338, 7.985], [5.059, 8.904, 5.55], [7.426, 7.683, 5.714], [5.122, 8.244, 10.191], [3.062, 8.518, 12.008], [6.054, 0.585, 10.477], [7.411, 4.169, 10.638], [0.003, 4.905, 6.262], [1.467, 10.311, 7.012], [2.9, 5.617, 6.056], [6.392, 8.9, 7.855], [5.436, 4.038, 6.141], [1.405, 2.975, 12.372], [4.767, 4.405, 15.104], [6.499, 3.1, 9.809], [0.161, 3.307, 6.109], [8.515, 2.015, 5.936], [6.455, 5.397, 11.043], [2.111, 6.654, 14.913], [8.572, 1.505, 10.633], [2.912, 2.201, 10.316], [8.357, 1.937, 12.189], [6.09, 1.632, 9.236], [7.073, 1.446, 6.367], [10.377, 5.223, 7.861], [4.625, 1.343, 8.565], [3.629, 8.592, 6.22], [8.686, 4.84, 9.877], [6.535, 8.962, 6.216], [9.963, 1.967, 6.639], [4.356, 5.309, 8.48], [0.274, 6.631, 16.788], [9.2, 5.596, 5.541], [1.706, 1.819, 11.332], [3.206, 10.145, 10.061], [4.645, 8.273, 11.728], [9.482, 10.007, 9.218], [1.372, 5.433, 5.588], [4.016, 4.548, 5.469], [2.956, 5.472, 7.682], [5.168, 4.098, 7.756], [2.117, 0.875, 8.086], [0.537, 1.387, 10.342], [3.246, 7.139, 5.649], [9.157, 5.873, 8.714], [7.246, 0.917, 12.779], [4.317, 7.404, 23.531], [6.176, 4.196, 17.693], [0.819, 10.218, 23.486], [7.691, 7.894, 18.216], [9.55, 8.98, 17.801], [0.819, 3.598, 21.996], [4.319, 8.85, 22.009], [2.694, 2.647, 14.579], [6.071, 5.013, 21.514], [2.463, 5.107, 19.303], [5.954, 1.375, 17.68], [7.812, 3.866, 19.878], [4.318, 3.597, 21.998], [6.27, 9.305, 17.794], [7.86, 9.053, 19.889], [6.071, 10.263, 21.524], [0.818, 4.964, 23.471], [7.816, 10.217, 23.485], [7.821, 4.964, 23.471], [2.569, 5.012, 21.515], [9.922, 1.082, 17.539], [5.594, 1.817, 15.004], [2.673, 0.125, 19.375], [7.816, 2.16, 23.527], [4.85, 7.015, 16.006], [7.816, 7.404, 23.529], [4.362, 9.13, 19.666], [6.068, 6.26, 23.101], [9.752, 10.196, 16.038], [4.317, 2.158, 23.529], [0.819, 8.851, 22.011], [0.893, 2.483, 18.103], [6.036, 0.136, 19.453], [2.569, 2.483, 21.714], [9.569, 7.737, 21.719], [7.818, 8.851, 22.01], [9.567, 10.264, 21.529], [6.199, 5.14, 19.433], [6.068, 7.737, 21.718], [2.568, 10.264, 21.526], [9.568, 6.258, 23.101], [9.567, 1.016, 23.11], [2.568, 6.259, 23.101], [0.596, 0.906, 15.146], [9.552, 5.012, 19.45], [0.818, 2.16, 23.525], [9.551, 0.019, 19.402], [6.068, 1.012, 23.108], [2.481, 9.237, 17.785], [6.103, 5.456, 16.188], [8.08, 6.364, 19.432], [4.361, 1.195, 19.745], [2.159, 4.112, 17.646], [0.119, 3.735, 15.258], [5.813, 6.836, 18.392], [9.568, 2.485, 21.715], [4.322, 10.216, 23.483], [7.707, 4.479, 15.192], [4.32, 4.963, 23.471], [0.785, 9.073, 19.861], [0.781, 1.135, 19.675], [7.864, 1.072, 19.47], [4.359, 8.24, 17.573], [9.569, 5.012, 21.513], [6.067, 2.484, 21.715], [7.817, 3.599, 21.996], [2.569, 7.738, 21.719], [2.926, 6.804, 18.305], [1.077, 7.848, 18.272], [2.568, 1.014, 23.109], [0.662, 6.293, 19.49], [0.818, 7.404, 23.53], [4.317, 4.296, 19.766], [2.551, 1.507, 17.882], [9.614, 1.906, 13.175], [7.48, 2.61, 18.349], [9.597, 4.152, 17.617], [7.951, 6.524, 16.639], [9.95, 6.224, 14.491], [9.244, 5.146, 15.891], [2.612, 5.089, 15.996], [4.569, 9.749, 16.043], [4.764, 6.763, 12.345], [7.812, 10.312, 15.657], [0.227, 8.684, 15.187], [3.788, 7.026, 14.373], [6.011, 0.373, 16.118], [4.246, 2.474, 18.281], [4.687, 1.479, 12.612], [0.788, 3.754, 19.823], [4.392, 2.925, 13.946], [0.717, 2.427, 14.142]]}, "structure_after_r2SCAN": {"cell_angstrom": [10.5, 10.5, 29.0], "elements": "O Si Si O Si Si O O O O O O O O Si Si O Si O O Si O Si O O O O O O O O O Si Si Si Si O Si O O O O O O O O O Si Si Si O O Si O Si Si Si O O Si O Si O O O O O O O O Si O O O O Hf O Hf Hf O O Hf O O Hf O O O O O O O O O Hf O O O O Hf Hf O Hf Hf Hf O O Hf O Hf O O Hf Hf Hf O Hf O Hf Hf O Hf O O O O O O O O O O O O Hf O O Hf O O Hf Hf O O O O O Li O O O Nb Li O O O O Li Nb Li O O Nb Nb", "tags": "00111101010010011110101010000111100000111001111110000100010111100000100121211221211121122222111212121221122221222221121211111112212111122221121211111111111111111111", "positions_angstrom": [[3.792, 8.636, 7.856], [7.759, 6.128, 6.123], [9.713, 1.066, 9.567], [5.557, 9.369, 12.457], [0.012, 8.74, 9.139], [2.202, 9.588, 11.191], [2.529, 9.743, 5.927], [4.083, 5.199, 10.088], [0.84, 8.974, 7.731], [9.71, 7.333, 9.214], [9.82, 1.981, 8.259], [0.315, 0.647, 6.239], [0.96, 8.85, 10.466], [5.934, 2.507, 5.833], [5.158, 8.145, 8.598], [5.907, 0.423, 12.063], [7.887, 3.434, 12.054], [3.222, 1.033, 9.228], [1.909, 0.381, 12.156], [5.305, 6.587, 8.215], [0.832, 6.963, 15.339], [7.894, 6.068, 7.734], [4.905, 5.296, 11.506], [7.062, 10.428, 5.787], [4.507, 4.121, 12.524], [6.581, 5.103, 5.675], [7.075, 1.338, 7.985], [5.059, 8.904, 5.55], [7.426, 7.683, 5.714], [5.116, 8.226, 10.189], [3.078, 8.512, 12.0], [6.093, 0.536, 10.453], [7.432, 4.141, 10.659], [0.003, 4.905, 6.262], [1.467, 10.311, 7.012], [2.9, 5.617, 6.056], [6.392, 8.9, 7.855], [5.436, 4.038, 6.141], [1.421, 2.954, 12.388], [4.995, 4.198, 15.186], [6.507, 3.076, 9.834], [0.161, 3.307, 6.109], [8.515, 2.015, 5.936], [6.465, 5.349, 11.09], [2.297, 6.467, 15.027], [8.613, 1.505, 10.637], [2.92, 2.204, 10.312], [8.41, 1.903, 12.203], [6.095, 1.616, 9.239], [7.073, 1.446, 6.367], [10.377, 5.223, 7.861], [4.625, 1.343, 8.565], [3.629, 8.592, 6.22], [8.684, 4.836, 9.878], [6.535, 8.962, 6.216], [9.963, 1.967, 6.639], [4.356, 5.309, 8.48], [0.467, 6.439, 16.902], [9.2, 5.596, 5.541], [1.722, 1.814, 11.33], [3.216, 10.151, 10.061], [4.654, 8.235, 11.729], [9.49, 10.003, 9.212], [1.372, 5.433, 5.588], [4.016, 4.548, 5.469], [2.956, 5.472, 7.682], [5.168, 4.098, 7.756], [2.117, 0.875, 8.086], [0.572, 1.343, 10.336], [3.246, 7.139, 5.649], [9.157, 5.873, 8.714], [7.312, 0.849, 12.76], [4.56, 7.168, 23.661], [6.416, 3.989, 17.818], [1.063, 9.982, 23.616], [7.916, 7.691, 18.34], [9.759, 8.794, 17.924], [1.062, 3.362, 22.126], [4.563, 8.614, 22.139], [2.796, 2.544, 14.565], [6.314, 4.777, 21.644], [2.694, 4.886, 19.422], [6.17, 1.165, 17.788], [8.05, 3.641, 20.005], [4.561, 3.361, 22.128], [6.502, 9.095, 17.912], [8.091, 8.833, 20.024], [6.314, 10.027, 21.654], [1.061, 4.728, 23.601], [8.06, 9.981, 23.616], [8.064, 4.728, 23.601], [2.812, 4.776, 21.645], [10.179, 0.884, 17.664], [5.628, 1.565, 15.059], [2.924, -0.104, 19.52], [8.059, 1.924, 23.657], [5.036, 6.784, 16.143], [8.059, 7.168, 23.66], [4.606, 8.9, 19.806], [6.311, 6.024, 23.231], [9.935, 10.04, 16.149], [4.56, 1.922, 23.659], [1.062, 8.615, 22.141], [1.155, 2.249, 18.246], [6.289, -0.093, 19.575], [2.813, 2.247, 21.844], [9.812, 7.501, 21.85], [8.062, 8.615, 22.14], [9.811, 10.028, 21.66], [6.441, 4.92, 19.563], [6.311, 7.501, 21.848], [2.811, 10.028, 21.657], [9.811, 6.022, 23.231], [9.81, 0.78, 23.24], [2.811, 6.023, 23.231], [0.68, 0.768, 15.146], [9.786, 4.784, 19.574], [1.062, 1.924, 23.656], [9.792, -0.207, 19.535], [6.311, 0.776, 23.238], [2.714, 9.024, 17.935], [6.314, 5.246, 16.32], [8.327, 6.139, 19.525], [4.617, 0.96, 19.894], [2.369, 3.912, 17.76], [0.266, 3.598, 15.296], [6.038, 6.625, 18.543], [9.811, 2.249, 21.846], [4.566, 9.98, 23.613], [7.899, 4.31, 15.301], [4.563, 4.727, 23.602], [1.013, 8.839, 19.992], [1.031, 0.907, 19.813], [8.113, 0.851, 19.587], [4.589, 8.021, 17.708], [9.812, 4.776, 21.644], [6.31, 2.248, 21.845], [8.06, 3.363, 22.127], [2.812, 7.502, 21.849], [3.15, 6.586, 18.446], [1.304, 7.63, 18.399], [2.812, 0.778, 23.239], [0.891, 6.071, 19.602], [1.062, 7.168, 23.66], [4.554, 4.071, 19.885], [2.814, 1.297, 18.033], [9.662, 1.86, 13.196], [7.722, 2.395, 18.454], [9.794, 3.994, 17.714], [8.128, 6.365, 16.738], [10.121, 6.107, 14.609], [9.438, 4.991, 15.997], [2.765, 4.877, 16.089], [4.778, 9.519, 16.184], [4.756, 6.724, 12.341], [8.004, 10.182, 15.766], [0.456, 8.532, 15.353], [3.987, 6.848, 14.509], [6.176, 0.197, 16.205], [4.523, 2.252, 18.436], [4.775, 1.434, 12.598], [1.029, 3.525, 19.946], [4.507, 2.808, 13.987], [0.801, 2.299, 14.146]]}, "run_times": ["melt and quench of 2 cells with the learned potential PET-MAD, 64 runs (164 atoms): 2,127 to 5,883 s each on 4 vCPUs (AMD EPYC, Intel Xeon).", "r²SCAN relaxation, 125 runs (164 atoms): 100 to 627 s each on 16 vCPUs (AMD EPYC, Intel Xeon).", "HSE06 single point, 4 runs (164 atoms): 667 to 823 s each on 16 vCPUs (AMD EPYC, Intel Xeon)."]}